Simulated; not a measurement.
{"formula": "Mg2Si2AsP3", "space_group": "C2", "property": "point defect", "of": {"defect": "As vacancy"}, "method": {"name": "HSE06 supercell at one k-point, with the atoms held where r²SCAN left them after a search in PBEsol, and corrected for its size", "program": "VASP 6.6.1, with our DFT code for the band gap and the permittivities, and pydefect 0.10.1 for the correction", "known_error": "Seven anion vacancies' levels were 0.5 eV from measured ones on average."}, "notes": ["Charges from +3 to −1 were calculated, in a supercell of 48 atoms whose images lie 10.5 Å apart. There, at one mean-value k-point, away from Γ, VASP relaxed 13 defect structures with PBEsol, and then, with r²SCAN, the best at each charge that the defect held. A relaxation stops, often at its first step in the second functional, once it is predicted to gain under 4 meV more in the first or 8 meV in the second, and that gain is counted. One that runs out of steps may have up to 50 meV left. The size correction (after Kumagai and Oba) uses a static permittivity of 10.2 to 10.6 by axis.", "The remaining notes are on the crystal's structure and ground state.", "The gap in r²SCAN is typically 20 to 30% too narrow, by our tests."], "caution": "Some of these results are doubtful; see the notes after them.", "values": {"host_band_gap_eV": 1.93, "stable_charges": [3, 2, 1, 0, -1], "transition_levels": [{"charges": "+3/+2", "above_valence_band_eV": 0.35, "below_conduction_band_eV": 1.59}, {"charges": "+2/+1", "above_valence_band_eV": 0.41, "below_conduction_band_eV": 1.52}, {"charges": "+1/0", "above_valence_band_eV": 0.92, "below_conduction_band_eV": 1.01}, {"charges": "0/-1", "above_valence_band_eV": 1.26, "below_conduction_band_eV": 0.68}]}, "structure": {"cell": {"a": 11.771, "b": 5.752, "c": 5.788, "beta": 118.86}, "sites": [["Mg", "4c", 0.129, 0, 0.8723], ["Si", "4c", 0.127, 0.512, 0.3821], ["As", "2a", 0, 0.2937, 0], ["P", "2b", 0, 0.7171, 0.5], ["P", "4c", 0.2502, 0.2594, 0.7063]], "relaxed_in": "r²SCAN", "starting_structure": "a calculated one from the Open Quantum Materials Database"}, "ground_state": {"method": "r²SCAN", "program": "our DFT code", "energy_above_hull_meV_per_atom": 3, "magnetic_order": "none"}, "notes_on_the_results": {"notes": ["VASP then ran HSE06 on five of the defect's structures and on the perfect cell, with the atoms held. Those are the states that were stable in r²SCAN or might become so, and the hybrid hasn't tested any other charge. The valence-band top is the perfect cell's highest level, moved by r²SCAN's step from its k-point to the true top, and the gap of 1.9 eV is HSE06's by our DFT code.", "As the Fermi level rises through the gap, the defect's charge goes from +3 to +2, then +1, then 0, then −1. (+3/+2) lies 0.35 eV above the valence-band top and 1.59 eV below the conduction-band bottom. (+2/+1) lies 0.41 eV above the valence-band top and 1.52 eV below the conduction-band bottom. (+1/0) lies 0.92 eV above the valence-band top and 1.01 eV below the conduction-band bottom. (0/−1) lies 1.26 eV above the valence-band top and 0.68 eV below the conduction-band bottom.", "Counting from the valence-band top, the study from r²SCAN's energies, in the same gap, has (+3/+2) at 0.28 eV; (+2/+1) at 0.34 eV; (+1/0) at 0.90 eV; (0/−1) at 1.30 eV.", "At a charge of +3, its 2 nearest Si (at first 2.35 Å away) move about 0.55 Å outwards, and its 2 nearest Mg (at first 2.61 Å away) move about 0.35 Å outwards. At a charge of +2, with one unpaired electron and 54% of the atoms' spin on one Si, its 2 nearest Si (at first 2.35 Å away) move by 0.1 to 0.5 Å outwards, and its 2 nearest Mg (at first 2.61 Å away) move about 0.25 Å outwards. At a charge of +1, its 2 nearest Si (at first 2.35 Å away) move about 0.15 Å inwards, and its 2 nearest Mg (at first 2.61 Å away) move about 0.1 Å outwards. At a charge of 0, with one unpaired electron and 55% of the atoms' spin on two Si, its 2 nearest Si (at first 2.35 Å away) move about 0.1 Å inwards, and its 2 nearest Mg (at first 2.61 Å away) move about 0.25 Å inwards. At a charge of −1, its 2 nearest Si (at first 2.35 Å away) move about 0.2 Å inwards, and its 2 nearest Mg (at first 2.61 Å away) move about 0.45 Å inwards.", "The charge +2 is stable by only 0.03 eV, which is within this method's error, so it may not be stable at all."]}, "run_times": {"this_property": ["Our DFT code, r²SCAN single point (8 atoms, 60 k-points): 11 s on 4 vCPUs (AMD EPYC).", "Our DFT code, HSE06 single point with band energies (8 atoms, 60 k-points, bands at 4 k-points): 62 s on 16 vCPUs (AMD EPYC).", "Our DFT code, r²SCAN single point with band energies (8 atoms, 5×5×5 k-mesh, bands at 4 k-points): 10 s on 4 vCPUs (AMD EPYC).", "Our DFT code, r²SCAN DFPT Γ-point phonons, permittivity and Born charges with their ground state (8 atoms, 96 k-points, further k-points of its own for the field's response): 38 s on 16 vCPUs (AMD EPYC).", "pydefect, finite-size charge corrections, 18 runs: 2 to 3 s each on 4 vCPUs (AMD EPYC), summing to 46 s.", "Its runs, timed or not, include those on the perfect crystal, and the semilocal search for the defect's structures."]}}